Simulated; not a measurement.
{"material": "amorphous Sr₀.₆Si₀.₄O₁.₄ on 4H-SiC", "family": "amorphous insulators on GaN and silicon carbide", "design": {"channel": "4H-SiC", "host": "Sr", "guest": "Si", "share": 0.4, "nitrogen": 0}, "what": "one periodic stack of amorphous Sr₀.₆Si₀.₄O₁.₄ and 4H-SiC(0001), with two interfaces", "formula": "Sr25C120H24O71Si137", "method": "Quenched from the melt with the learned potential PET-MAD, and partly relaxed in r²SCAN with the channel's inner planes held. The barriers use this stack's line-up, HSE06 edges for the channel, and dielectric-dependent PBE0 edges for the vibrating glass. The channel is two mirrored halves, whose backs are capped with hydrogen and face each other across a gap.", "check_against_measurements": {"summary": "Barriers for holes were compared with 18 photoemission values from three groups, mostly of simple oxides on GaN. A change of insulator within one group's values was 0.63 eV off, against 1.03 eV for predicting no change, but among the metal oxides alone it was hardly better than predicting no change. Barriers for electrons failed the same check (1.6 eV off, no better than no change), and oxynitrides, the interface's own dipole and the other properties are unchecked.", "properties": {"barrier for holes": {"bar": "missed, with an error in a change of 0.63 eV, where 0.5 was allowed and predicting no change gives 1.03", "least_change_taken_as_resolved": "0.65 eV"}}, "failed": {"barrier for electrons": "an error in a change of 1.63 eV, against a bar of 0.50 and 1.60 for predicting no change"}}, "known_limit": "Against 12 measured cases on GaN and SiC, ten of this method's conduction edges were within about 0.8 eV, as often high as low. MgO's was about 3 eV too low, and that of an oxide of Al and Ti 1.5 eV too high. So a change in the barrier for electrons between insulators was no better than predicting none.", "caveats": ["By our own rule, a cell is partly crystallised if its cations' strongest Bragg peak is over half a perfect crystal's. Glassy ones have 0.15 to 0.4 of it, and some lie between.", "The hybrid's gaps of these glasses can miss those of real films by about 2 eV either way. Silica's is 9.9 eV against a measured 8.9 (Afanas'ev and Stesmans, 2000), and MgO's barriers on GaN are 2.3 eV for holes and 0.1 for electrons, against a measured 1.2 and 2.8 (Supardan and colleagues, 2019)."], "quench_ps": 13.8, "partly_crystallised": false, "strongest_bragg_peak_of_the_cations": 0.195, "barriers_ev": {"electrons": 0.659, "holes": 2.572}, "r2scan_gap_at_one_k_point_ev": 2.369, "largest_force_left_ev_angstrom": 0.282, "structure_from_learned_potential": {"lattice_angstrom": [[9.228, 5.328, 0.0], [-9.228, 5.328, 0.0], [0.0, 0.0, 48.613]], "sites_fractional": [["Si", 0.0003, 0.5, 0.5621], ["Si", 0.1652, 0.8354, 0.5649], ["Si", 0.9991, 0.0039, 0.5653], ["Si", 0.1705, 0.3366, 0.5616], ["Si", 0.3358, 0.6695, 0.562], ["Si", 0.3355, 0.1721, 0.5661], ["Si", 0.5026, 0.503, 0.5629], ["Si", 0.6649, 0.8384, 0.5666], ["Si", 0.4914, 0.9986, 0.5655], ["Si", 0.6668, 0.3338, 0.5635], ["Si", 0.8347, 0.6662, 0.5623], ["Si", 0.8286, 0.1656, 0.5663], ["C", 0.167, 0.6679, 0.551], ["C", 0.3295, 0.0027, 0.5513], ["C", 0.1676, 0.1687, 0.5512], ["C", 0.3366, 0.5029, 0.5494], ["C", 0.5, 0.8361, 0.5511], ["C", 0.5023, 0.3365, 0.5513], ["C", 0.6682, 0.6705, 0.5518], ["C", 0.8317, 0.0021, 0.552], ["C", 0.6636, 0.1661, 0.5519], ["C", 0.8337, 0.4993, 0.5497], ["C", 0.9988, 0.8354, 0.5513], ["C", 0.9993, 0.3323, 0.5515], ["Si", 0.1669, 0.6674, 0.5119], ["Si", 0.3325, 0.0007, 0.5126], ["Si", 0.1667, 0.1663, 0.5123], ["Si", 0.3342, 0.5005, 0.5111], ["Si", 0.5005, 0.8344, 0.5123], ["Si", 0.5002, 0.3333, 0.5121], ["Si", 0.667, 0.6679, 0.5123], ["Si", 0.8327, 0.0003, 0.5129], ["Si", 0.6658, 0.166, 0.5127], ["Si", 0.8331, 0.4996, 0.5113], ["Si", 0.0, 0.8343, 0.5123], ["Si", 0.9992, 0.3323, 0.512], ["C", 0.1667, 0.5, 0.4991], ["C", 0.3333, 0.8333, 0.4991], ["C", 0.1667, 1.0, 0.4991], ["C", 0.3333, 0.3333, 0.4991], ["C", 0.5, 0.6667, 0.4991], ["C", 0.5, 0.1667, 0.4991], ["C", 0.6667, 0.5, 0.4991], ["C", 0.8333, 0.8333, 0.4991], ["C", 0.6667, 1.0, 0.4991], ["C", 0.8333, 0.3333, 0.4991], ["C", 0.0, 0.6667, 0.4991], ["C", 0.0, 0.1667, 0.4991], ["Si", 0.1667, 0.5, 0.4601], ["Si", 0.3333, 0.8333, 0.4601], ["Si", 0.1667, 1.0, 0.4601], ["Si", 0.3333, 0.3333, 0.4601], ["Si", 0.5, 0.6667, 0.4601], ["Si", 0.5, 0.1667, 0.4601], ["Si", 0.6667, 0.5, 0.4601], ["Si", 0.8333, 0.8333, 0.4601], ["Si", 0.6667, 1.0, 0.4601], ["Si", 0.8333, 0.3333, 0.4601], ["Si", 0.0, 0.6667, 0.4601], ["Si", 0.0, 0.1667, 0.4601], ["C", 0.1667, 0.6667, 0.4472], ["C", 0.3333, 0.0, 0.4472], ["C", 0.1667, 0.1667, 0.4472], ["C", 0.3333, 0.5, 0.4472], ["C", 0.5, 0.8333, 0.4472], ["C", 0.5, 0.3333, 0.4472], ["C", 0.6667, 0.6667, 0.4472], ["C", 0.8333, 0.0, 0.4472], ["C", 0.6667, 0.1667, 0.4472], ["C", 0.8333, 0.5, 0.4472], ["C", 0.0, 0.8333, 0.4472], ["C", 0.0, 0.3333, 0.4472], ["Si", 0.1667, 0.6667, 0.4083], ["Si", 0.3333, 0.0, 0.4083], ["Si", 0.1667, 0.1667, 0.4083], ["Si", 0.3333, 0.5, 0.4083], ["Si", 0.5, 0.8333, 0.4083], ["Si", 0.5, 0.3333, 0.4083], ["Si", 0.6667, 0.6667, 0.4083], ["Si", 0.8333, 0.0, 0.4083], ["Si", 0.6667, 0.1667, 0.4083], ["Si", 0.8333, 0.5, 0.4083], ["Si", 0.0, 0.8333, 0.4083], ["Si", 0.0, 0.3333, 0.4083], ["C", 1.0, 0.5, 0.3955], ["C", 0.1667, 0.8333, 0.3955], ["C", 0.0, 0.0, 0.3955], ["C", 0.1667, 0.3333, 0.3955], ["C", 0.3333, 0.6667, 0.3955], ["C", 0.3333, 0.1667, 0.3955], ["C", 0.5, 0.5, 0.3955], ["C", 0.6667, 0.8333, 0.3955], ["C", 0.5, 1.0, 0.3955], ["C", 0.6667, 0.3333, 0.3955], ["C", 0.8333, 0.6667, 0.3955], ["C", 0.8333, 0.1667, 0.3955], ["Si", 1.0, 0.5, 0.3565], ["Si", 0.1667, 0.8333, 0.3565], ["Si", 0.0, 0.0, 0.3565], ["Si", 0.1667, 0.3333, 0.3565], ["Si", 0.3333, 0.6667, 0.3565], ["Si", 0.3333, 0.1667, 0.3565], ["Si", 0.5, 0.5, 0.3565], ["Si", 0.6667, 0.8333, 0.3565], ["Si", 0.5, 1.0, 0.3565], ["Si", 0.6667, 0.3333, 0.3565], ["Si", 0.8333, 0.6667, 0.3565], ["Si", 0.8333, 0.1667, 0.3565], ["C", 0.1667, 0.6667, 0.3436], ["C", 0.3333, 0.0, 0.3436], ["C", 0.1667, 0.1667, 0.3436], ["C", 0.3333, 0.5, 0.3436], ["C", 0.5, 0.8333, 0.3436], ["C", 0.5, 0.3333, 0.3436], ["C", 0.6667, 0.6667, 0.3436], ["C", 0.8333, 0.0, 0.3436], ["C", 0.6667, 0.1667, 0.3436], ["C", 0.8333, 0.5, 0.3436], ["C", 0.0, 0.8333, 0.3436], ["C", 0.0, 0.3333, 0.3436], ["H", 0.1667, 0.6667, 0.3216], ["H", 0.3333, 0.0, 0.3216], ["H", 0.1667, 0.1667, 0.3216], ["H", 0.3333, 0.5, 0.3216], ["H", 0.5, 0.8333, 0.3216], ["H", 0.5, 0.3333, 0.3216], ["H", 0.6667, 0.6667, 0.3216], ["H", 0.8333, 0.0, 0.3216], ["H", 0.6667, 0.1667, 0.3216], ["H", 0.8333, 0.5, 0.3216], ["H", 0.0, 0.8333, 0.3216], ["H", 0.0, 0.3333, 0.3216], ["Si", 0.9979, 0.5039, 0.0004], ["Si", 0.1663, 0.8349, 0.0009], ["Si", 0.0009, 0.0027, 0.0014], ["Si", 0.1664, 0.3333, 0.0008], ["Si", 0.3355, 0.6673, 0.0004], ["Si", 0.3349, 0.1697, 0.9986], ["Si", 0.4995, 0.4987, 0.9973], ["Si", 0.6648, 0.8335, 0.0009], ["Si", 0.4984, 0.9957, 0.9991], ["Si", 0.666, 0.3328, 0.9975], ["Si", 0.831, 0.6666, 0.0013], ["Si", 0.8312, 0.1667, 0.002], ["C", 0.167, 0.6676, 0.0126], ["C", 0.3338, 1.0, 0.0119], ["C", 0.1674, 0.1679, 0.0135], ["C", 0.3325, 0.4995, 0.0122], ["C", 0.499, 0.8331, 0.014], ["C", 0.5013, 0.3342, 0.012], ["C", 0.6655, 0.6669, 0.0125], ["C", 0.8329, 0.9999, 0.0136], ["C", 0.6631, 0.1643, 0.0121], ["C", 0.8317, 0.4999, 0.0131], ["C", 1.0, 0.8351, 0.0132], ["C", 0.9993, 0.3369, 0.0129], ["Si", 0.1668, 0.6668, 0.0519], ["Si", 0.3339, 0.0002, 0.0514], ["Si", 0.1674, 0.1673, 0.052], ["Si", 0.3335, 0.4996, 0.0514], ["Si", 0.4998, 0.8335, 0.0522], ["Si", 0.5005, 0.3338, 0.0509], ["Si", 0.666, 0.666, 0.0515], ["Si", 0.833, 0.9997, 0.0523], ["Si", 0.6652, 0.1661, 0.0514], ["Si", 0.8324, 0.4994, 0.0518], ["Si", 0.0001, 0.8339, 0.0522], ["Si", 0.0001, 0.3346, 0.052], ["C", 0.1667, 0.5, 0.0646], ["C", 0.3333, 0.8333, 0.0646], ["C", 0.1667, 1.0, 0.0646], ["C", 0.3333, 0.3333, 0.0646], ["C", 0.5, 0.6667, 0.0646], ["C", 0.5, 0.1667, 0.0646], ["C", 0.6667, 0.5, 0.0646], ["C", 0.8333, 0.8333, 0.0646], ["C", 0.6667, 1.0, 0.0646], ["C", 0.8333, 0.3333, 0.0646], ["C", 0.0, 0.6667, 0.0646], ["C", 0.0, 0.1667, 0.0646], ["Si", 0.1667, 0.5, 0.1036], ["Si", 0.3333, 0.8333, 0.1036], ["Si", 0.1667, 1.0, 0.1036], ["Si", 0.3333, 0.3333, 0.1036], ["Si", 0.5, 0.6667, 0.1036], ["Si", 0.5, 0.1667, 0.1036], ["Si", 0.6667, 0.5, 0.1036], ["Si", 0.8333, 0.8333, 0.1036], ["Si", 0.6667, 1.0, 0.1036], ["Si", 0.8333, 0.3333, 0.1036], ["Si", 0.0, 0.6667, 0.1036], ["Si", 0.0, 0.1667, 0.1036], ["C", 0.1667, 0.6667, 0.1166], ["C", 0.3333, 0.0, 0.1166], ["C", 0.1667, 0.1667, 0.1166], ["C", 0.3333, 0.5, 0.1166], ["C", 0.5, 0.8333, 0.1166], ["C", 0.5, 0.3333, 0.1166], ["C", 0.6667, 0.6667, 0.1166], ["C", 0.8333, 0.0, 0.1166], ["C", 0.6667, 0.1667, 0.1166], ["C", 0.8333, 0.5, 0.1166], ["C", 0.0, 0.8333, 0.1166], ["C", 0.0, 0.3333, 0.1166], ["Si", 0.1667, 0.6667, 0.1554], ["Si", 0.3333, 0.0, 0.1554], ["Si", 0.1667, 0.1667, 0.1554], ["Si", 0.3333, 0.5, 0.1554], ["Si", 0.5, 0.8333, 0.1554], ["Si", 0.5, 0.3333, 0.1554], ["Si", 0.6667, 0.6667, 0.1554], ["Si", 0.8333, 0.0, 0.1554], ["Si", 0.6667, 0.1667, 0.1554], ["Si", 0.8333, 0.5, 0.1554], ["Si", 0.0, 0.8333, 0.1554], ["Si", 0.0, 0.3333, 0.1554], ["C", 1.0, 0.5, 0.1682], ["C", 0.1667, 0.8333, 0.1682], ["C", 0.0, 0.0, 0.1682], ["C", 0.1667, 0.3333, 0.1682], ["C", 0.3333, 0.6667, 0.1682], ["C", 0.3333, 0.1667, 0.1682], ["C", 0.5, 0.5, 0.1682], ["C", 0.6667, 0.8333, 0.1682], ["C", 0.5, 1.0, 0.1682], ["C", 0.6667, 0.3333, 0.1682], ["C", 0.8333, 0.6667, 0.1682], ["C", 0.8333, 0.1667, 0.1682], ["Si", 1.0, 0.5, 0.2072], ["Si", 0.1667, 0.8333, 0.2072], ["Si", 0.0, 0.0, 0.2072], ["Si", 0.1667, 0.3333, 0.2072], ["Si", 0.3333, 0.6667, 0.2072], ["Si", 0.3333, 0.1667, 0.2072], ["Si", 0.5, 0.5, 0.2072], ["Si", 0.6667, 0.8333, 0.2072], ["Si", 0.5, 1.0, 0.2072], ["Si", 0.6667, 0.3333, 0.2072], ["Si", 0.8333, 0.6667, 0.2072], ["Si", 0.8333, 0.1667, 0.2072], ["C", 0.1667, 0.6667, 0.2201], ["C", 0.3333, 0.0, 0.2201], ["C", 0.1667, 0.1667, 0.2201], ["C", 0.3333, 0.5, 0.2201], ["C", 0.5, 0.8333, 0.2201], ["C", 0.5, 0.3333, 0.2201], ["C", 0.6667, 0.6667, 0.2201], ["C", 0.8333, 0.0, 0.2201], ["C", 0.6667, 0.1667, 0.2201], ["C", 0.8333, 0.5, 0.2201], ["C", 0.0, 0.8333, 0.2201], ["C", 0.0, 0.3333, 0.2201], ["H", 0.1667, 0.6667, 0.2422], ["H", 0.3333, 0.0, 0.2422], ["H", 0.1667, 0.1667, 0.2422], ["H", 0.3333, 0.5, 0.2422], ["H", 0.5, 0.8333, 0.2422], ["H", 0.5, 0.3333, 0.2422], ["H", 0.6667, 0.6667, 0.2422], ["H", 0.8333, 0.0, 0.2422], ["H", 0.6667, 0.1667, 0.2422], ["H", 0.8333, 0.5, 0.2422], ["H", 0.0, 0.8333, 0.2422], ["H", 0.0, 0.3333, 0.2422], ["Si", 0.4589, 0.1834, 0.6895], ["O", 0.6886, 0.3576, 0.598], ["O", 0.1177, 0.5501, 0.8055], ["O", 0.1539, 0.822, 0.5979], ["O", 0.4419, 0.4055, 0.8685], ["Si", 0.8391, 0.497, 0.6097], ["Sr", 0.5895, 0.75, 0.807], ["O", 0.1425, 0.8174, 0.9661], ["O", 0.9576, 0.753, 0.8701], ["O", 0.7602, 0.7974, 0.8442], ["O", 0.8207, 0.9638, 0.7806], ["O", 0.6107, 0.965, 0.8378], ["Sr", 0.2611, 0.0147, 0.9305], ["O", 0.6844, 0.331, 0.965], ["O", 0.5679, 0.6412, 0.7593], ["Sr", 0.8749, 0.4712, 0.78], ["Sr", 0.5612, 0.4198, 0.6452], ["O", 0.0978, 0.7965, 0.6615], ["O", 0.4621, 0.0609, 0.8071], ["O", 0.1786, 0.1469, 0.9019], ["O", 0.7327, 0.6696, 0.9045], ["O", 0.3265, 0.5056, 0.6414], ["Sr", 0.6579, 0.4039, 0.8481], ["Sr", 0.1736, 0.6711, 0.6307], ["O", 0.0199, 0.9096, 0.824], ["Si", 0.3419, 0.5077, 0.6089], ["O", 0.9829, 0.4971, 0.5968], ["Sr", 0.7222, 0.8705, 0.7318], ["O", 0.3541, 0.6858, 0.9666], ["O", 0.7226, 0.9579, 0.6768], ["O", 0.0039, 0.011, 0.5986], ["Si", 0.8628, 0.6429, 0.8962], ["Sr", 0.1736, 0.2362, 0.7123], ["Sr", 0.0182, 0.2229, 0.6289], ["O", 0.1924, 0.8225, 0.7128], ["Si", 0.0697, 0.2102, 0.8959], ["O", 0.3374, 0.1636, 0.7728], ["Sr", 0.8105, 0.8014, 0.6293], ["O", 0.5069, 0.7989, 0.9205], ["O", 0.7826, 0.1186, 0.7424], ["Si", 0.9951, 0.1646, 0.9562], ["O", 0.3462, 0.1938, 0.5988], ["Si", 0.2404, 0.7086, 0.7954], ["O", 0.8123, 0.4748, 0.8897], ["O", 0.9696, 0.2098, 0.6837], ["Si", 0.3556, 0.3727, 0.8399], ["O", 0.8527, 0.6738, 0.9674], ["O", 0.6161, 0.3358, 0.7898], ["Si", 0.8987, 0.0313, 0.6807], ["Si", 0.2397, 0.8666, 0.6814], ["Si", 0.8914, 0.7639, 0.8387], ["O", 0.833, 0.6387, 0.5965], ["Si", 0.458, 0.9612, 0.8341], ["O", 0.4067, 0.2619, 0.8247], ["Sr", 0.8816, 0.0766, 0.8286], ["O", 0.3941, 0.0003, 0.8604], ["O", 0.6488, 0.8399, 0.9673], ["O", 0.9989, 0.5317, 0.9653], ["O", 0.805, 0.4814, 0.7305], ["O", 0.8522, 0.1687, 0.9682], ["Si", 0.4563, 0.2053, 0.7967], ["O", 0.3262, 0.1604, 0.9661], ["Sr", 0.0801, 0.9586, 0.7757], ["Sr", 0.4607, 0.5097, 0.9187], ["Sr", 0.1909, 0.0119, 0.6285], ["O", 0.4239, 0.3153, 0.6927], ["Sr", 0.3866, 0.9309, 0.7444], ["O", 0.5115, 0.1559, 0.719], ["Sr", 0.8959, 0.6779, 0.6935], ["O", 0.3566, 0.831, 0.6668], ["O", 0.4868, 0.5076, 0.5977], ["O", 0.4972, 0.5043, 0.965], ["Sr", 0.7774, 0.2637, 0.7051], ["O", 0.3041, 0.4641, 0.7403], ["O", 0.1398, 0.3107, 0.9668], ["O", 0.9792, 0.0146, 0.6537], ["O", 0.9166, 0.2503, 0.7902], ["O", 0.6788, 0.6463, 0.6696], ["O", 0.992, 0.6916, 0.9214], ["Sr", 0.5533, 0.3991, 0.7409], ["O", 0.1792, 0.2757, 0.8378], ["Sr", 0.4881, 0.7013, 0.6763], ["O", 0.1964, 0.3656, 0.5959], ["Sr", 0.1928, 0.3762, 0.7868], ["O", 0.3337, 0.6468, 0.5963], ["Si", 0.8897, 0.129, 0.7668], ["O", 0.1845, 0.8001, 0.779], ["O", 0.3566, 0.6858, 0.7752], ["Sr", 0.6202, 0.0471, 0.634], ["O", 0.4729, 0.9882, 0.598], ["O", 0.0532, 0.1656, 0.7573], ["O", 0.6593, 0.8381, 0.5997], ["O", 0.305, 0.0457, 0.6785], ["O", 0.5848, 0.2189, 0.6669], ["Si", 0.4181, 0.6293, 0.7481], ["Sr", 0.7177, 0.8813, 0.8888], ["O", 0.4592, 0.7525, 0.725], ["Sr", 0.1906, 0.534, 0.8534], ["O", 0.9632, 0.1701, 0.9244], ["Si", 0.5008, 0.8226, 0.9526], ["O", 0.8258, 0.1718, 0.5997], ["O", 0.998, 0.0211, 0.967], ["O", 0.8377, 0.6125, 0.8226], ["O", 0.4916, 0.967, 0.9646], ["O", 0.9422, 0.9634, 0.7069], ["O", 0.8483, 0.5084, 0.6421], ["Si", 0.993, 0.6767, 0.9544], ["O", 0.3395, 0.7888, 0.8234], ["Sr", 0.2015, 0.0538, 0.857], ["Sr", 0.8329, 0.3344, 0.9306], ["O", 0.1425, 0.3838, 0.8928], ["O", 0.3934, 0.5199, 0.8237], ["O", 0.9407, 0.1054, 0.8751]]}, "structure_after_r2scan": {"lattice_angstrom": [[9.228, 5.328, 0.0], [-9.228, 5.328, 0.0], [0.0, 0.0, 48.613]], "sites_fractional": [["Si", 0.0005, 0.4988, 0.5616], ["Si", 0.1654, 0.8325, 0.5648], ["Si", 0.9999, 0.0018, 0.565], ["Si", 0.1698, 0.3354, 0.5612], ["Si", 0.3357, 0.668, 0.5619], ["Si", 0.3351, 0.171, 0.5661], ["Si", 0.5022, 0.5016, 0.5626], ["Si", 0.6653, 0.8378, 0.5663], ["Si", 0.4918, 0.9983, 0.5654], ["Si", 0.6669, 0.3326, 0.5632], ["Si", 0.8347, 0.6646, 0.5622], ["Si", 0.8302, 0.1648, 0.5659], ["C", 0.1674, 0.6663, 0.5508], ["C", 0.3294, 0.0015, 0.5514], ["C", 0.1676, 0.1676, 0.5511], ["C", 0.3365, 0.5018, 0.5493], ["C", 0.4998, 0.8352, 0.5512], ["C", 0.5021, 0.3352, 0.5514], ["C", 0.6683, 0.6694, 0.5519], ["C", 0.8325, 0.0008, 0.5518], ["C", 0.6642, 0.1652, 0.5519], ["C", 0.8336, 0.4983, 0.5496], ["C", 0.9992, 0.8335, 0.5513], ["C", 0.9993, 0.3316, 0.5511], ["Si", 0.1671, 0.6672, 0.5118], ["Si", 0.3323, 0.0005, 0.5127], ["Si", 0.1667, 0.166, 0.5123], ["Si", 0.3343, 0.5003, 0.5111], ["Si", 0.5004, 0.8343, 0.5123], ["Si", 0.5001, 0.333, 0.5122], ["Si", 0.6671, 0.6678, 0.5123], ["Si", 0.8328, 0.0, 0.5128], ["Si", 0.6659, 0.1658, 0.5127], ["Si", 0.8331, 0.4994, 0.5112], ["Si", 0.0, 0.8339, 0.5123], ["Si", 0.9992, 0.332, 0.5119], ["C", 0.1667, 0.5, 0.4991], ["C", 0.3333, 0.8333, 0.4991], ["C", 0.1667, 1.0, 0.4991], ["C", 0.3333, 0.3333, 0.4991], ["C", 0.5, 0.6667, 0.4991], ["C", 0.5, 0.1667, 0.4991], ["C", 0.6667, 0.5, 0.4991], ["C", 0.8333, 0.8333, 0.4991], ["C", 0.6667, 1.0, 0.4991], ["C", 0.8333, 0.3333, 0.4991], ["C", 0.0, 0.6667, 0.4991], ["C", 0.0, 0.1667, 0.4991], ["Si", 0.1667, 0.5, 0.4601], ["Si", 0.3333, 0.8333, 0.4601], ["Si", 0.1667, 1.0, 0.4601], ["Si", 0.3333, 0.3333, 0.4601], ["Si", 0.5, 0.6667, 0.4601], ["Si", 0.5, 0.1667, 0.4601], ["Si", 0.6667, 0.5, 0.4601], ["Si", 0.8333, 0.8333, 0.4601], ["Si", 0.6667, 1.0, 0.4601], ["Si", 0.8333, 0.3333, 0.4601], ["Si", 0.0, 0.6667, 0.4601], ["Si", 0.0, 0.1667, 0.4601], ["C", 0.1667, 0.6667, 0.4472], ["C", 0.3333, 0.0, 0.4472], ["C", 0.1667, 0.1667, 0.4472], ["C", 0.3333, 0.5, 0.4472], ["C", 0.5, 0.8333, 0.4472], ["C", 0.5, 0.3333, 0.4472], ["C", 0.6667, 0.6667, 0.4472], ["C", 0.8333, 0.0, 0.4472], ["C", 0.6667, 0.1667, 0.4472], ["C", 0.8333, 0.5, 0.4472], ["C", 0.0, 0.8333, 0.4472], ["C", 0.0, 0.3333, 0.4472], ["Si", 0.1667, 0.6667, 0.4083], ["Si", 0.3333, 0.0, 0.4083], ["Si", 0.1667, 0.1667, 0.4083], ["Si", 0.3333, 0.5, 0.4083], ["Si", 0.5, 0.8333, 0.4083], ["Si", 0.5, 0.3333, 0.4083], ["Si", 0.6667, 0.6667, 0.4083], ["Si", 0.8333, 0.0, 0.4083], ["Si", 0.6667, 0.1667, 0.4083], ["Si", 0.8333, 0.5, 0.4083], ["Si", 0.0, 0.8333, 0.4083], ["Si", 0.0, 0.3333, 0.4083], ["C", 1.0, 0.5, 0.3955], ["C", 0.1667, 0.8333, 0.3955], ["C", 0.0, 0.0, 0.3955], ["C", 0.1667, 0.3333, 0.3955], ["C", 0.3333, 0.6667, 0.3955], ["C", 0.3333, 0.1667, 0.3955], ["C", 0.5, 0.5, 0.3955], ["C", 0.6667, 0.8333, 0.3955], ["C", 0.5, 1.0, 0.3955], ["C", 0.6667, 0.3333, 0.3955], ["C", 0.8333, 0.6667, 0.3955], ["C", 0.8333, 0.1667, 0.3955], ["Si", 1.0, 0.5, 0.3565], ["Si", 0.1667, 0.8333, 0.3565], ["Si", 0.0, 0.0, 0.3565], ["Si", 0.1667, 0.3333, 0.3565], ["Si", 0.3333, 0.6667, 0.3565], ["Si", 0.3333, 0.1667, 0.3565], ["Si", 0.5, 0.5, 0.3565], ["Si", 0.6667, 0.8333, 0.3565], ["Si", 0.5, 1.0, 0.3565], ["Si", 0.6667, 0.3333, 0.3565], ["Si", 0.8333, 0.6667, 0.3565], ["Si", 0.8333, 0.1667, 0.3565], ["C", 0.1667, 0.6667, 0.3436], ["C", 0.3333, 0.0, 0.3436], ["C", 0.1667, 0.1667, 0.3436], ["C", 0.3333, 0.5, 0.3436], ["C", 0.5, 0.8333, 0.3436], ["C", 0.5, 0.3333, 0.3436], ["C", 0.6667, 0.6667, 0.3436], ["C", 0.8333, 0.0, 0.3436], ["C", 0.6667, 0.1667, 0.3436], ["C", 0.8333, 0.5, 0.3436], ["C", 0.0, 0.8333, 0.3436], ["C", 0.0, 0.3333, 0.3436], ["H", 0.1667, 0.6667, 0.3216], ["H", 0.3333, 0.0, 0.3216], ["H", 0.1667, 0.1667, 0.3216], ["H", 0.3333, 0.5, 0.3216], ["H", 0.5, 0.8333, 0.3216], ["H", 0.5, 0.3333, 0.3216], ["H", 0.6667, 0.6667, 0.3216], ["H", 0.8333, 0.0, 0.3216], ["H", 0.6667, 0.1667, 0.3216], ["H", 0.8333, 0.5, 0.3216], ["H", 0.0, 0.8333, 0.3216], ["H", 0.0, 0.3333, 0.3216], ["Si", 0.9984, 0.5023, 0.0007], ["Si", 0.1656, 0.833, 0.0008], ["Si", 0.0009, 0.0008, 0.0016], ["Si", 0.1664, 0.332, 0.0004], ["Si", 0.3365, 0.6678, 0.9999], ["Si", 0.336, 0.1705, 0.9981], ["Si", 0.4998, 0.4989, 0.9972], ["Si", 0.6658, 0.8334, 0.0009], ["Si", 0.4995, 0.9962, 0.9997], ["Si", 0.666, 0.332, 0.9972], ["Si", 0.8317, 0.6659, 0.0009], ["Si", 0.8323, 0.1655, 0.0016], ["C", 0.1679, 0.667, 0.0125], ["C", 0.3334, 0.9998, 0.0115], ["C", 0.1683, 0.1673, 0.0132], ["C", 0.3323, 0.4992, 0.0118], ["C", 0.4998, 0.8328, 0.014], ["C", 0.5018, 0.3342, 0.0118], ["C", 0.6663, 0.6666, 0.0122], ["C", 0.8332, 0.9993, 0.0137], ["C", 0.6649, 0.1646, 0.012], ["C", 0.8316, 0.4989, 0.0129], ["C", 0.0001, 0.8339, 0.0132], ["C", 0.9998, 0.3356, 0.0127], ["Si", 0.1672, 0.6667, 0.0518], ["Si", 0.3335, 0.0001, 0.0513], ["Si", 0.1678, 0.1672, 0.0518], ["Si", 0.3332, 0.4995, 0.0512], ["Si", 0.4999, 0.8332, 0.0522], ["Si", 0.5006, 0.3338, 0.0508], ["Si", 0.6662, 0.666, 0.0514], ["Si", 0.8329, 0.9995, 0.0523], ["Si", 0.6658, 0.1662, 0.0514], ["Si", 0.8321, 0.4991, 0.0516], ["Si", 0.0001, 0.8337, 0.0521], ["Si", 0.0001, 0.3343, 0.0519], ["C", 0.1667, 0.5, 0.0646], ["C", 0.3333, 0.8333, 0.0646], ["C", 0.1667, 1.0, 0.0646], ["C", 0.3333, 0.3333, 0.0646], ["C", 0.5, 0.6667, 0.0646], ["C", 0.5, 0.1667, 0.0646], ["C", 0.6667, 0.5, 0.0646], ["C", 0.8333, 0.8333, 0.0646], ["C", 0.6667, 1.0, 0.0646], ["C", 0.8333, 0.3333, 0.0646], ["C", 0.0, 0.6667, 0.0646], ["C", 0.0, 0.1667, 0.0646], ["Si", 0.1667, 0.5, 0.1036], ["Si", 0.3333, 0.8333, 0.1036], ["Si", 0.1667, 1.0, 0.1036], ["Si", 0.3333, 0.3333, 0.1036], ["Si", 0.5, 0.6667, 0.1036], ["Si", 0.5, 0.1667, 0.1036], ["Si", 0.6667, 0.5, 0.1036], ["Si", 0.8333, 0.8333, 0.1036], ["Si", 0.6667, 1.0, 0.1036], ["Si", 0.8333, 0.3333, 0.1036], ["Si", 0.0, 0.6667, 0.1036], ["Si", 0.0, 0.1667, 0.1036], ["C", 0.1667, 0.6667, 0.1166], ["C", 0.3333, 0.0, 0.1166], ["C", 0.1667, 0.1667, 0.1166], ["C", 0.3333, 0.5, 0.1166], ["C", 0.5, 0.8333, 0.1166], ["C", 0.5, 0.3333, 0.1166], ["C", 0.6667, 0.6667, 0.1166], ["C", 0.8333, 0.0, 0.1166], ["C", 0.6667, 0.1667, 0.1166], ["C", 0.8333, 0.5, 0.1166], ["C", 0.0, 0.8333, 0.1166], ["C", 0.0, 0.3333, 0.1166], ["Si", 0.1667, 0.6667, 0.1554], ["Si", 0.3333, 0.0, 0.1554], ["Si", 0.1667, 0.1667, 0.1554], ["Si", 0.3333, 0.5, 0.1554], ["Si", 0.5, 0.8333, 0.1554], ["Si", 0.5, 0.3333, 0.1554], ["Si", 0.6667, 0.6667, 0.1554], ["Si", 0.8333, 0.0, 0.1554], ["Si", 0.6667, 0.1667, 0.1554], ["Si", 0.8333, 0.5, 0.1554], ["Si", 0.0, 0.8333, 0.1554], ["Si", 0.0, 0.3333, 0.1554], ["C", 1.0, 0.5, 0.1682], ["C", 0.1667, 0.8333, 0.1682], ["C", 0.0, 0.0, 0.1682], ["C", 0.1667, 0.3333, 0.1682], ["C", 0.3333, 0.6667, 0.1682], ["C", 0.3333, 0.1667, 0.1682], ["C", 0.5, 0.5, 0.1682], ["C", 0.6667, 0.8333, 0.1682], ["C", 0.5, 1.0, 0.1682], ["C", 0.6667, 0.3333, 0.1682], ["C", 0.8333, 0.6667, 0.1682], ["C", 0.8333, 0.1667, 0.1682], ["Si", 1.0, 0.5, 0.2072], ["Si", 0.1667, 0.8333, 0.2072], ["Si", 0.0, 0.0, 0.2072], ["Si", 0.1667, 0.3333, 0.2072], ["Si", 0.3333, 0.6667, 0.2072], ["Si", 0.3333, 0.1667, 0.2072], ["Si", 0.5, 0.5, 0.2072], ["Si", 0.6667, 0.8333, 0.2072], ["Si", 0.5, 1.0, 0.2072], ["Si", 0.6667, 0.3333, 0.2072], ["Si", 0.8333, 0.6667, 0.2072], ["Si", 0.8333, 0.1667, 0.2072], ["C", 0.1667, 0.6667, 0.2201], ["C", 0.3333, 0.0, 0.2201], ["C", 0.1667, 0.1667, 0.2201], ["C", 0.3333, 0.5, 0.2201], ["C", 0.5, 0.8333, 0.2201], ["C", 0.5, 0.3333, 0.2201], ["C", 0.6667, 0.6667, 0.2201], ["C", 0.8333, 0.0, 0.2201], ["C", 0.6667, 0.1667, 0.2201], ["C", 0.8333, 0.5, 0.2201], ["C", 0.0, 0.8333, 0.2201], ["C", 0.0, 0.3333, 0.2201], ["H", 0.1667, 0.6667, 0.2422], ["H", 0.3333, 0.0, 0.2422], ["H", 0.1667, 0.1667, 0.2422], ["H", 0.3333, 0.5, 0.2422], ["H", 0.5, 0.8333, 0.2422], ["H", 0.5, 0.3333, 0.2422], ["H", 0.6667, 0.6667, 0.2422], ["H", 0.8333, 0.0, 0.2422], ["H", 0.6667, 0.1667, 0.2422], ["H", 0.8333, 0.5, 0.2422], ["H", 0.0, 0.8333, 0.2422], ["H", 0.0, 0.3333, 0.2422], ["Si", 0.4688, 0.1676, 0.6889], ["O", 0.6891, 0.3563, 0.5979], ["O", 0.1343, 0.5224, 0.8066], ["O", 0.1545, 0.8144, 0.5978], ["O", 0.4386, 0.365, 0.8678], ["Si", 0.8409, 0.4943, 0.6094], ["Sr", 0.6022, 0.719, 0.8065], ["O", 0.1424, 0.8132, 0.9657], ["O", 0.9664, 0.725, 0.8692], ["O", 0.771, 0.7679, 0.8433], ["O", 0.825, 0.9319, 0.7815], ["O", 0.6247, 0.9315, 0.8429], ["Sr", 0.3127, 0.0065, 0.9338], ["O", 0.6799, 0.3266, 0.9644], ["O", 0.5817, 0.6129, 0.7583], ["Sr", 0.8857, 0.4409, 0.7804], ["Sr", 0.5529, 0.396, 0.6424], ["O", 0.0987, 0.7831, 0.6631], ["O", 0.4916, 0.029, 0.8092], ["O", 0.2078, 0.1342, 0.9066], ["O", 0.7304, 0.6361, 0.9017], ["O", 0.3216, 0.4963, 0.6411], ["Sr", 0.6671, 0.3962, 0.8468], ["Sr", 0.1719, 0.6613, 0.6309], ["O", 0.0348, 0.8883, 0.8241], ["Si", 0.34, 0.5035, 0.6086], ["O", 0.9834, 0.4947, 0.5963], ["Sr", 0.7326, 0.8428, 0.7312], ["O", 0.3581, 0.6905, 0.9661], ["O", 0.7305, 0.9422, 0.6762], ["O", 0.0058, 0.0059, 0.5983], ["Si", 0.8662, 0.6168, 0.8951], ["Sr", 0.1801, 0.2031, 0.7121], ["Sr", 0.0222, 0.2124, 0.6284], ["O", 0.2065, 0.8204, 0.7145], ["Si", 0.0872, 0.1794, 0.8978], ["O", 0.3621, 0.1186, 0.7729], ["Sr", 0.8079, 0.7963, 0.6286], ["O", 0.5169, 0.8295, 0.9202], ["O", 0.7908, 0.0881, 0.7432], ["Si", 0.9962, 0.1571, 0.956], ["O", 0.3447, 0.1921, 0.599], ["Si", 0.259, 0.6796, 0.7963], ["O", 0.8196, 0.4494, 0.8883], ["O", 0.978, 0.194, 0.6843], ["Si", 0.3603, 0.3289, 0.8383], ["O", 0.8548, 0.6722, 0.967], ["O", 0.6288, 0.306, 0.7928], ["Si", 0.9066, 0.0163, 0.6803], ["Si", 0.2427, 0.856, 0.6825], ["Si", 0.9054, 0.7401, 0.8377], ["O", 0.8335, 0.6357, 0.5966], ["Si", 0.4733, 0.9266, 0.8366], ["O", 0.4071, 0.2106, 0.8256], ["Sr", 0.8981, 0.0456, 0.8299], ["O", 0.3915, 0.9558, 0.861], ["O", 0.6513, 0.8413, 0.9673], ["O", 0.9989, 0.5267, 0.9657], ["O", 0.8092, 0.4491, 0.731], ["O", 0.8547, 0.1659, 0.9675], ["Si", 0.4727, 0.1651, 0.7985], ["O", 0.3334, 0.1676, 0.9652], ["Sr", 0.0973, 0.9273, 0.7758], ["Sr", 0.4229, 0.4166, 0.9212], ["Sr", 0.1958, 0.0014, 0.6281], ["O", 0.4376, 0.3009, 0.6938], ["Sr", 0.4035, 0.9098, 0.7446], ["O", 0.5201, 0.1305, 0.7178], ["Sr", 0.8805, 0.6342, 0.689], ["O", 0.3568, 0.8171, 0.6675], ["O", 0.4859, 0.5054, 0.5975], ["O", 0.4967, 0.5042, 0.9648], ["Sr", 0.7822, 0.2331, 0.7058], ["O", 0.3151, 0.4324, 0.7407], ["O", 0.1396, 0.306, 0.9662], ["O", 0.9876, 0.0038, 0.6531], ["O", 0.9258, 0.2197, 0.7909], ["O", 0.6737, 0.6254, 0.6667], ["O", 0.9883, 0.6673, 0.9211], ["Sr", 0.5595, 0.3659, 0.7427], ["O", 0.1848, 0.2449, 0.8356], ["Sr", 0.4896, 0.6877, 0.6754], ["O", 0.1944, 0.3633, 0.5954], ["Sr", 0.1991, 0.3471, 0.7864], ["O", 0.3337, 0.6442, 0.5963], ["Si", 0.8967, 0.0964, 0.7678], ["O", 0.2059, 0.7745, 0.7804], ["O", 0.3692, 0.653, 0.7753], ["Sr", 0.6253, 0.0332, 0.6322], ["O", 0.473, 0.9909, 0.598], ["O", 0.0604, 0.1314, 0.758], ["O", 0.6597, 0.8398, 0.5995], ["O", 0.3099, 0.0354, 0.678], ["O", 0.5923, 0.2048, 0.6658], ["Si", 0.4296, 0.5984, 0.7479], ["Sr", 0.7166, 0.8496, 0.8893], ["O", 0.4669, 0.7216, 0.7249], ["Sr", 0.2167, 0.5033, 0.8536], ["O", 0.9707, 0.1555, 0.9236], ["Si", 0.5063, 0.8276, 0.9525], ["O", 0.8307, 0.1703, 0.5994], ["O", 0.9961, 0.0147, 0.9674], ["O", 0.8556, 0.5935, 0.8203], ["O", 0.494, 0.9708, 0.9651], ["O", 0.949, 0.9452, 0.7059], ["O", 0.8521, 0.5025, 0.6418], ["Si", 0.9931, 0.6706, 0.9542], ["O", 0.3655, 0.7551, 0.8237], ["Sr", 0.2024, 0.0147, 0.8608], ["Sr", 0.8369, 0.33, 0.9316], ["O", 0.1637, 0.3518, 0.8921], ["O", 0.4154, 0.4756, 0.8204], ["O", 0.9731, 0.0597, 0.8764]]}, "definitions": "The barrier for holes is the channel's valence edge less the insulator's, and that for electrons is the insulator's conduction edge less the channel's. By our own rule, the glass's valence edge passes over one filled level for every 20 anions, which in oxides usually puts it 0.2 to 0.7 eV under the highest, and with nitrogen can put it further. Its conduction edge passes over up to as many empty levels that are spread over fewer than ten atoms.", "run_times": ["r²SCAN and HSE06 on the channel's crystal (8 atoms): 8 s on 16 vCPUs (Intel Xeon).", "melt, quench and vibrations of the glass with PET-MAD, 6 runs (108 atoms): 1,565 to 3,192 s each on 4 vCPUs (AMD EPYC).", "r²SCAN relaxation of the glass in the DFT code, 6 runs (108 atoms): 127 to 496 s each on 16 vCPUs (AMD EPYC, Intel Xeon).", "levels of the glass in the DFT code, once with HSE06 and twice with dielectric-dependent PBE0, 6 runs (108 atoms): 203 to 370 s each on 16 vCPUs (AMD EPYC, Intel Xeon).", "melt and quench of the insulator on the channel with PET-MAD, 10 runs (281 atoms): 1,185 to 1,636 s each on 16 vCPUs (AMD EPYC).", "r²SCAN relaxation of the stack in the DFT code, 10 runs (377 atoms): 220 to 976 s each on 16 vCPUs (Intel Xeon)."]}